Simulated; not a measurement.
{"formula": "Gd2CuO4", "space_group": "I4/mmm", "property": "a calculation that gave no result", "of": "the electronic and static permittivities, Born charges and optical vibrations at Γ", "method": {"name": "the dielectric response, starting from the crystal as relaxed in PBE0", "program": "our DFT code", "in_general": "Perturbation theory gives the electronic permittivity and, except in most magnets, the Born charges. Where it can't take the ground state's functional, another stands in. Harmonic vibrations give the ions' part. Against measurements, r²SCAN's electronic permittivity was typically 5% off (HSE06's 2%), at worst 31% high or 66% low, and the top frequency 3%. Across 120 crystals, r²SCAN's static permittivity was typically 4% off below 20, and 21% above. Our DFT code gives the electrons' response and force constants. A repeat uses VASP. Our own scripts take slopes where runs give only forces or Berry phases, impose symmetry and sum rules, find the modes, and apply Gonze and Lee's formulas."}, "notes": ["Its times may leave out other runs that it had begun."], "structure": {"cell": {"a": 3.887, "c": 11.86}, "sites": [["Gd", "4e", 0, 0, 0.3497], ["Cu", "2a", 0, 0, 0], ["O", "4c", 0, 0.5, 0], ["O", "4d", 0, 0.5, 0.25]], "relaxed_in": "PBE0", "starting_structure": "a calculated one from the Materials Project"}, "notes_on_the_results": {"notes": ["The electrons did not reach self-consistency."]}, "run_times": {"this_calculation": ["Our DFT code, PBE0 single point, with its SCF unconverged, 2 runs (14 atoms, 48 k-points, spin-polarised): 57 s to 2.1 min each on 16 vCPUs (AMD EPYC)."]}}